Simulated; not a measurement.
{"formula": "YNi2B", "space_group": "P6_222", "property": "relaxed structure and formation energy", "method": {"name": "r²SCAN", "program": "dft", "known_error": "On alloys and other crystals with few anions or none in our tests, it missed measured formation enthalpies by 0.05 eV per atom and volumes by 1.5% on average. Its competing phases and elements may have used any of our builds. Put on one zero, their energies agreed within 0.13 meV per atom in nine of ten, but about one magnetic run in fifty ended in another state."}, "notes": ["A learned potential took the relaxation's first steps, and DFT finished it. No distortion of lower symmetry was looked for, except any that an order of spins or orbitals brings, so the crystal may be unstable against one.", "The hull is built from a list of measured and predicted phases of these elements, in the same method. Most of those were relaxed by a learned potential and then loosely by DFT, which in a few left the potential's cell as it was.", "In our tests the cohesive energies of 22 transition metals missed by 0.4 eV per atom on average, and a compound carries its elements' errors in proportion.", "The states at the Fermi level are averaged over about 0.1 eV.", "The formation energy is relative to hcp Y (ferromagnetic in r²SCAN, unlike the real metal; the moments lower that metal by about 40 meV per Y atom), ferromagnetic fcc Ni and α-rhombohedral B.", "Our list of phases has no other structure of this formula, so none was compared."], "structure": {"cell": {"a": 5.081, "c": 7.185}, "sites": [["Y", "3c", 0.5, 0, 0], ["Ni", "6i", 0.1429, 0.2858, 0], ["B", "3d", 0.5, 0, 0.5]], "relaxed_in": "r²SCAN", "before_relaxation": {"source": "a calculated one from the Alexandria database", "space_group": "P6_222", "cell": {"a": 5.11, "c": 7.261}, "sites": [["Y", "3c", 0.5, 0, 0], ["Ni", "6i", 0.1441, 0.2882, 0], ["B", "3d", 0.5, 0, 0.5]]}}, "values": {"formation_energy_eV_per_atom": -0.504, "energy_above_hull_meV_per_atom": 13, "cohesive_energy_eV_per_atom": 5.41, "band_gap_eV": 0.0, "states_at_fermi_level_per_eV_per_atom": 0.28, "unenhanced_sommerfeld_coefficient_mJ_per_K2_per_mol_of_atoms": 0.66, "density_g_per_cm3": 6.73, "volume_Å3_per_atom": 13.39, "magnetic_order": "none", "dimensions_of_bonding": 3, "is_polar": false, "nearest_neighbours_Å": {"Ni–B": 1.98, "Y–B": 2.81}, "neighbours": {"Y": "4 B at 2.81 Å, 10 Ni (4 at 2.83, 4 at 2.87 and 2 at 3.14 Å) and 4 Y at 3.49 Å [2 more B at 3.59 Å]", "Ni": "2 B at 1.98 Å (123° apart), 3 Ni (1 at 2.52 and 2 at 2.71 Å) and 5 Y (2 at 2.83, 2 at 2.87 and 1 at 3.14 Å)", "B": "4 Ni at 1.98 Å and 4 Y at 2.81 Å [BNi₄Y₄ triangular dodecahedron]"}, "lowest_mixture_of_other_formulas": [{"formula": "Y3Ni7B2", "space_group": "P6_3/mmc", "share_of_atoms": 0.5, "formation_energy_eV_per_atom": -0.477, "structure_is_from": "the Materials Project"}, {"formula": "YNi2B2", "space_group": "C2/c", "share_of_atoms": 0.417, "formation_energy_eV_per_atom": -0.594, "structure_is_from": "the Materials Project"}, {"formula": "YNi", "space_group": "Pnma", "share_of_atoms": 0.083, "formation_energy_eV_per_atom": -0.374, "structure_is_from": "the Materials Project"}], "energy_above_that_mixture_meV_per_atom": 13}, "notes_on_the_results": {"notes": ["The relaxed crystal is itself among the listed phases, one built by analogy with a form of YPt₂B.", "No lower state came from starting with parallel spins.", "It has no gap, as the valence and conduction bands overlap, by at least 0.42 eV."]}, "run_times": {"relaxation_and_ground_state": ["The learned potential PET-OMat, first guess at the structure, which DFT may not use (12 atoms): 14 s on 4 vCPUs (AMD EPYC).", "r²SCAN single point, 5 runs (12 atoms): from 13 s (245 k-points, light settings) to 21 s (100 k-points, spin-polarised) on 4 vCPUs, summing to 87 s.", "r²SCAN relaxation (12 atoms, 384 k-points, 5 steps): 12 s on 16 vCPUs (AMD EPYC).", "r²SCAN single point with band energies, 2 runs (12 atoms, 384 k-points): 14 s (bands at 129 k-points) and 19 s (bands at 362 k-points) on 16 vCPUs (AMD EPYC).", "r²SCAN single point with band energies, 2 runs (12 atoms, 384 k-points): 16 s (bands at 18 k-points) and 19 s (bands at 14 k-points) on 4 vCPUs.", "Together these used 21 vCPU-minutes."]}}